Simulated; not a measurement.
{"subject": "A step of wet etching: the Ge–Si bond of GeH(SiH₃)₂–SiH₃, attacked in water by HF with H₃O⁺, with 3 further water molecules", "context": "The cluster is a free molecule that stands for one site of SiGe, with no lattice to hold it. The etchant is met in acidified HF. Clusters and etchants are crossed systematically, so this needn't be a workable etch, and one step's rate isn't a film's etch rate.", "cluster_smiles": "[SiH3][GeH:1]([SiH3])[SiH3:2]", "etchant_smiles": "[FH:3].[OH3+]", "numbered_atoms": "1 is the centre, 2 leaves it, and 3 or an atom like it attacks. Protons on N, O, S and halogens are free to move, so the names are of the starting forms.", "total_charge": 1, "method": {"search": "A learned potential (OrbMol-v2), with a correction for the solvent that we fitted to DFT, searched at random for the complexes, intermediates and saddles, with protons passing directly or by way of the other molecules. It kept only paths on which the named etchant breaks the named bond, though a water may bind the centre too, and which leave the cluster's other bonds whole. So an attack by another of the molecules, on another bond or on a capping group may be faster. Most of that search ran on a quicker network that we taught to copy the potential, which then refined the lowest. All structures are closed shells, so no path by way of radicals, or of the solid's own electrons and holes, was searched.", "structures_and_vibrations": "B3LYP-D4 in PySCF, in a C-PCM continuum of water with SMD's radii (but at least 2 Å for metals), then converged the lowest candidates, followed each saddle downhill to both its ends by relaxations in short steps, and gave the vibrations, by differences of its forces. Its basis is def2-SVP on H to F, and def2-TZVP on heavier atoms without the main groups' f functions, with diffuse functions on N, chalcogens and halogens. Every structure, vibration and energy here is from DFT or beyond. ", "energies": "Final energies are single points by PySCF, in the def2-TZVPD basis with density fitting, in SMD's continuum of water at 25 °C, with SMD18's radii for Br and I and at least 2 Å for each metal. Elements past Kr have def2's scalar-relativistic core potentials, and there is no other relativity, no spin–orbit coupling and no counterpoise correction. The second continuum is C-PCM, with 1.2 times the van der Waals radii (1.32 Å for H, and at least 2.4 Å for metals) and no surface tensions. The values in a vacuum are on the same structures. There most ions with two or more negative charges don't bind their last electrons, which only the basis holds in. CCSD(T) is a composite estimate of its basis limit in a vacuum, with ωB97M-V's solvation energy added: Hartree–Fock in quadruple zeta, MP2's correlation extrapolated from triple and quadruple zeta (both by PySCF), and Psi4's DLPNO-CCSD(T) less its local MP2 in triple zeta, with its normal cut-offs, but for a tight one on pairs and looser ones on triples. The bases are jun-cc-pV(n+d)Z for H, B to F and Al to Cl, cc-pwCVnZ for the d block, and aug-cc-pwCVnZ less its highest diffuse shell for the heavier p block, with core potentials from Cu on. The d block's outer cores and the heavier p block's d shells are correlated, and other cores are frozen. On 14 small reactions of ours, the local approximation was 0.014 eV (0.6% of their mean size) from canonical CCSD(T) on average, and at most 0.04 eV (3%), and bound every complex a little too weakly.", "charges_and_bond_orders": "Charges, Wiberg's bond orders (both in intrinsic atomic orbitals) and frontier levels are ωB97M-V's in SMD. Atoms are numbered by their lines in that point's own structure, and angles are in degrees.", "free_energies": "A free energy adds to each method's energy the zero-point and thermal terms of a rigid rotor and harmonic oscillator, with Grimme's free-rotor entropy for soft modes, at 1 mol/L. Each state is the lowest arrangement that was found for it, with no symmetry number or entropy of conformers, so values are for one bond. Changes of conformer and of hydrogen bonds, the moves of protons away from an intermediate's centre or within the reactants' and products' complexes, and a metal's uptake of water are all taken to be fast.", "barriers_and_rates": "The barrier is the largest rise in free energy along the path, from the separate reactants, their complex, or any intermediate that is reached before that rise's top. B3LYP-D4, with estimated thermal terms, judges which minima off the path are so reached. But where such a minimum seemed deep enough to raise the barrier, and its way in lay within about 30 kJ/mol of that top, ωB97M-V at 25 °C settles it for all methods. Every method's barrier is along the path that is lowest by ωB97M-V, which needn't be its own lowest. Rates are Eyring's, with no tunnelling or recrossing. The continuum is that of pure water at 25 °C at every temperature, which is a rough stand-in for a hot or concentrated bath, and its own entropy is counted in the energy. Bringing molecules together costs a gas's entropy here, so a barrier from the separate reactants probably grows too fast with temperature, by roughly 15 kJ/mol in 100 K, and these rates give no reliable activation energy."}, "known_errors": "These calculations missed their check against measurements, in every method. On 31 measured rates of molecules in water, ωB97M-V's barriers are 13 kJ/mol (17%) off on average, which is over a hundredfold in rate. It orders 49 of 53 clearly different pairs of molecules' rates rightly, but its differences are about as far off as the measured ones are large. Against 19 etch rates of Si, Ge and their compounds, each taken as one site's barrier, it's 27 kJ/mol (30%) off, and orders only 16 of 21 clear pairs rightly, so it doesn't predict selectivities. Its 22 activation energies are 30 kJ/mol (51%) too low on average. No molecule tested an oxidation, fluoride's attack on Si, or any bond of Si or Ge but Si–O, and nothing tested HfO₂, ZrO₂, a low-k film or any III–V compound but AlN. For bonds of Ge, ωB97M-V rightly makes SiGe slower than Si in TMAH, but with a barrier 40 kJ/mol (46%) too high. That of Ge in H₂O₂ is 57 (83%) too high, which wrongly makes it slower than Si there, though it really etches far faster. In our own tests, three new searches in place of the one, with an earlier and less thorough way of following them up, moved 102 barriers by 4 kJ/mol (6%) on average, 13 of them by over 10, and by at most 26. Converging and vibrating the structures again in a triple-zeta basis on every atom moved 21 smaller cases' barriers by 1.2 kJ/mol (1.4%) on average, and by at most 4. The forces leave out the grid's response. Adding it, on a finer grid, moved 34 structures' free energies by 0.3 kJ/mol on average (0.4% of a typical barrier), and by at most 3.", "separate_reactants": {"about": "The zero of every level is the cluster alone at 1 mol/L, and the etchant together with its waters at 1 mol/L, each in the continuum. That leaves out the coming together of HF and H₃O⁺ from a dilute bath, whose free energy is +21 kJ/mol by ωB97M-V at 1 mol/L, from three waters round each.", "cluster": {"centre": "Ge2", "centre's_charge": -0.13, "centre's_neighbours": [{"atoms": "Ge2–Si4", "group": "SiH₃, which leaves", "length_ang": 2.391, "bond_order": 0.99, "charge": 0.45}, {"atoms": "Ge2–Si1", "group": "SiH₃", "length_ang": 2.391, "bond_order": 0.99, "charge": 0.45, "angle_from_the_leaving_atom": 110}, {"atoms": "Ge2–Si3", "group": "SiH₃", "length_ang": 2.391, "bond_order": 0.99, "charge": 0.45, "angle_from_the_leaving_atom": 110}, {"atoms": "Ge2–H8", "group": "H", "length_ang": 1.547, "bond_order": 0.97, "charge": -0.05, "angle_from_the_leaving_atom": 108}], "highest_filled_eV": -9.609, "lowest_empty_eV": 1.008}, "etchant_with_its_waters": {"molecules": "HF + H₃O⁺ + 3 H₂O", "highest_filled_eV": -12.274, "imaginary_modes_counted_as_real_per_cm": ["30i"]}}, "mechanism": "dissociative: the bond breaks before the new group binds", "lowest_path_found": [{"point": "the reactants' complex", "molecules": "GeSi₃H₁₀ + HF + H₃O⁺ + 3 H₂O", "free_energy_at_25_C_kJ_per_mol": {"ωB97M-V": 33.2, "PBE0-D3(BJ)": 29.3, "r²SCAN-D4": 33.6, "LC-ωPBE-D3(BJ)": 30.8, "ωB97M-V in C-PCM": 44.5}, "energy_without_thermal_terms_by_ωB97M-V_kJ_per_mol": -21.1, "centre": "Ge2", "centre's_charge": -0.12, "centre's_neighbours": [{"atoms": "Ge2–Si4", "group": "SiH₃, which leaves", "length_ang": 2.392, "bond_order": 0.99, "charge": 0.46}, {"atoms": "Ge2–Si1", "group": "SiH₃", "length_ang": 2.391, "bond_order": 0.99, "charge": 0.45, "angle_from_the_leaving_atom": 111}, {"atoms": "Ge2–Si3", "group": "SiH₃", "length_ang": 2.392, "bond_order": 0.99, "charge": 0.44, "angle_from_the_leaving_atom": 111}, {"atoms": "Ge2–H13", "group": "H", "length_ang": 1.549, "bond_order": 0.96, "charge": -0.06, "angle_from_the_leaving_atom": 108}]}, {"point": "saddle 1", "what": "Between the two ends of its descents, Ge2–Si4 breaks, H20 moves from F5 to Si4 and H23 moves from O6 to F5.", "unstable_mode_per_cm": "1054i", "that_mode_mostly_changes": ["F5–H20", "Si4–H20"], "free_energy_at_25_C_kJ_per_mol": {"ωB97M-V": 188.2, "PBE0-D3(BJ)": 187.2, "r²SCAN-D4": 180.4, "LC-ωPBE-D3(BJ)": 192.1, "ωB97M-V in C-PCM": 191.9}, "energy_without_thermal_terms_by_ωB97M-V_kJ_per_mol": 135.6, "centre": "Ge2", "centre's_charge": 0.07, "centre's_neighbours": [{"atoms": "Ge2–Si4", "group": "SiH₄, which leaves", "length_ang": 2.664, "bond_order": 0.47, "charge": 0.62}, {"atoms": "Ge2–Si1", "group": "SiH₃", "length_ang": 2.399, "bond_order": 0.95, "charge": 0.51, "angle_from_the_leaving_atom": 125}, {"atoms": "Ge2–Si3", "group": "SiH₃", "length_ang": 2.403, "bond_order": 0.96, "charge": 0.47, "angle_from_the_leaving_atom": 93}, {"atoms": "Ge2–H13", "group": "H", "length_ang": 1.541, "bond_order": 0.95, "charge": -0.03, "angle_from_the_leaving_atom": 88}], "other_changing_bonds": [{"atoms": "Si4–H20", "length_ang": 1.749, "bond_order": 0.39}, {"atoms": "F5–H20", "length_ang": 1.39, "bond_order": 0.18}, {"atoms": "F5–H23", "length_ang": 1.445, "bond_order": 0.19}, {"atoms": "O6–H23", "length_ang": 1.03, "bond_order": 0.64}]}, {"point": "intermediate 1", "what": "an intermediate with the bond broken and nothing in its place", "molecules": "GeSi₂H₇⁺ + SiH₄ + HF + 4 H₂O", "free_energy_at_25_C_kJ_per_mol": {"ωB97M-V": 134.7, "PBE0-D3(BJ)": 156.4, "r²SCAN-D4": 152.0, "LC-ωPBE-D3(BJ)": 152.6, "ωB97M-V in C-PCM": 134.3}, "energy_without_thermal_terms_by_ωB97M-V_kJ_per_mol": 82.8, "centre": "Ge2", "centre's_charge": 0.3, "centre's_neighbours": [{"atoms": "Ge2–Si4", "group": "SiH₄, which leaves", "length_ang": 3.057, "bond_order": 0.18, "charge": 0.78}, {"atoms": "Ge2–Si1", "group": "SiH₃", "length_ang": 2.403, "bond_order": 0.96, "charge": 0.51, "angle_from_the_leaving_atom": 112}, {"atoms": "Ge2–Si3", "group": "SiH₃", "length_ang": 2.402, "bond_order": 0.96, "charge": 0.51, "angle_from_the_leaving_atom": 101}, {"atoms": "Ge2–H13", "group": "H", "length_ang": 1.543, "bond_order": 0.95, "charge": -0.03, "angle_from_the_leaving_atom": 77}]}, {"point": "saddle 2", "what": "Between the two ends of its descents, Ge2–F5 forms.", "unstable_mode_per_cm": "135i", "that_mode_mostly_changes": ["Ge2–F5"], "free_energy_at_25_C_kJ_per_mol": {"ωB97M-V": 142.1, "PBE0-D3(BJ)": 164.8, "r²SCAN-D4": 156.9, "LC-ωPBE-D3(BJ)": 163.6, "ωB97M-V in C-PCM": 153.3}, "energy_without_thermal_terms_by_ωB97M-V_kJ_per_mol": 89.2, "centre": "Ge2", "centre's_charge": 0.42, "centre's_neighbours": [{"atoms": "Ge2–Si4", "group": "SiH₄, which leaves", "length_ang": 3.368, "bond_order": 0.12, "charge": 0.72}, {"atoms": "Ge2–Si1", "group": "SiH₃", "length_ang": 2.399, "bond_order": 0.96, "charge": 0.51, "angle_from_the_leaving_atom": 95}, {"atoms": "Ge2–Si3", "group": "SiH₃", "length_ang": 2.395, "bond_order": 0.96, "charge": 0.51, "angle_from_the_leaving_atom": 108}, {"atoms": "Ge2–F5", "group": "F", "length_ang": 2.451, "bond_order": 0.13, "charge": -0.65, "hydrogen_bonds_accepted": 2, "angle_from_the_leaving_atom": 55}, {"atoms": "Ge2–H13", "group": "H", "length_ang": 1.555, "bond_order": 0.93, "charge": -0.06, "angle_from_the_leaving_atom": 88}]}, {"point": "the products' complex", "molecules": "GeSi₂H₇F + SiH₄ + H₃O⁺ + 3 H₂O", "free_energy_at_25_C_kJ_per_mol": {"ωB97M-V": 23.6, "PBE0-D3(BJ)": 45.7, "r²SCAN-D4": 39.1, "LC-ωPBE-D3(BJ)": 36.9, "ωB97M-V in C-PCM": 35.1}, "energy_without_thermal_terms_by_ωB97M-V_kJ_per_mol": -28.9, "centre": "Ge2", "centre's_charge": 0.52, "centre's_neighbours": [{"atoms": "Ge2–Si4", "group": "SiH₄, which leaves", "length_ang": 4.276, "bond_order": 0, "charge": 0.58}, {"atoms": "Ge2–Si1", "group": "SiH₃", "length_ang": 2.402, "bond_order": 0.97, "charge": 0.44}, {"atoms": "Ge2–Si3", "group": "SiH₃", "length_ang": 2.4, "bond_order": 0.97, "charge": 0.46}, {"atoms": "Ge2–F5", "group": "F", "length_ang": 1.856, "bond_order": 0.54, "charge": -0.56, "hydrogen_bonds_accepted": 1}, {"atoms": "Ge2–H13", "group": "H", "length_ang": 1.542, "bond_order": 0.95, "charge": -0.06}]}], "barrier": {"at_25_C_kJ_per_mol": {"ωB97M-V": 188.2, "PBE0-D3(BJ)": 187.2, "r²SCAN-D4": 180.4, "LC-ωPBE-D3(BJ)": 192.1, "ωB97M-V in C-PCM": 191.9}, "range_over_the_methods_kJ_per_mol": 11.7, "that_range_as_percent_of_ωB97M-V's_barrier": 6, "by_ωB97M-V_it_runs": "from the separate reactants to saddle 1", "its_parts_by_ωB97M-V_kJ_per_mol": {"energy_in_a_vacuum": 86.0, "the_continuum": 49.5, "zero_point_energy": 0.1, "thermal_enthalpy": 2.5, "minus_T_times_entropy": 49.9}, "the_same_rise_by_the_structures'_B3LYP-D4_kJ_per_mol": 188.1}, "rates": [{"celsius": 25, "barrier_by_ωB97M-V_kJ_per_mol": 188.2, "log10_of_the_rate_per_second_with_1_mol_per_L_of_etchant_with_its_parts_together": {"ωB97M-V": -20.2, "PBE0-D3(BJ)": -20.0, "r²SCAN-D4": -18.8, "LC-ωPBE-D3(BJ)": -20.9, "ωB97M-V in C-PCM": -20.8}}, {"celsius": 80, "barrier_by_ωB97M-V_kJ_per_mol": 197.4, "log10_of_the_rate_per_second_with_1_mol_per_L_of_etchant_with_its_parts_together": {"ωB97M-V": -16.3, "PBE0-D3(BJ)": -16.2, "r²SCAN-D4": -15.2, "LC-ωPBE-D3(BJ)": -16.9, "ωB97M-V in C-PCM": -16.9}}], "net_reaction": {"about": "That bond's reaction with the neutral reagent, between separate molecules in the continuum with no explicit water, each at 1 mol/L but for water, which is pure. Against eight measured equilibria, ωB97M-V's net reactions are 28 kJ/mol (109%) too favourable for the four in which HF replaces a borate's OH, and 6 (47%) off on average for the rest. Against the NBS tables (Wagman et al., J. Phys. Chem. Ref. Data 11, Suppl. 2, 1982), ωB97M-V in SMD hydrates a lone HF 14 kJ/mol (43%) too weakly, and a water 4 kJ/mol (16%) too strongly, which by itself makes the side with HF too high.", "smiles": "F + [SiH3][GeH]([SiH3])[SiH3] >> [F][GeH]([SiH3])[SiH3] + [SiH4]", "free_energy_at_25_C_kJ_per_mol": {"ωB97M-V": -25.9, "PBE0-D3(BJ)": -7.2, "r²SCAN-D4": -21.2, "LC-ωPBE-D3(BJ)": -14.5, "CCSD(T)": -12.6, "ωB97M-V in C-PCM": -24.1}, "energy_without_thermal_terms_by_ωB97M-V_kJ_per_mol": -15.8}, "other_saddles_or_held_points": {"about": "These are the structures' own B3LYP-D4 energies, with no thermal terms, above the reactants' complex. None is on the paths above.", "list": [{"between": ["the reactants' complex", "a side reaction's product"], "is_a_saddle": true, "energy_kJ_per_mol": 159.0, "changing_bonds_ang": ["Ge–Si 2.67", "Ge–H 1.86", "F–H 1.38", "O–H 1.54", "O–H 1.03"]}]}, "starts_in_the_search": 9048, "series": ["Ge–SiH₃, with H or SiH₃ on the centre, in which what changes is the number of SiH₃ groups on the centre", "GeH–SiH₃, with SiH₃ or GeH₃ on the centre, in which what changes is the number of GeH₃ groups on the centre", "MH with three M′H₃ groups, one of which leaves, in which what changes is the elements M and M′", "GeH(SiH₃)₂–SiH₃ with each etchant"], "structures_ang": {"the separate cluster": ["Si 1.517 1.681 0.146", "Ge -0.335 0.299 -0.470", "Si 0.434 -1.801 -1.315", "Si -1.781 -0.033 1.405", "H 1.044 3.000 0.644", "H 2.298 1.022 1.225", "H 2.415 1.908 -1.017", "H -1.134 1.016 -1.584", "H 1.203 -2.516 -0.263", "H -0.711 -2.656 -1.726", "H 1.320 -1.600 -2.492", "H -2.950 -0.870 1.029", "H -2.279 1.270 1.921", "H -1.041 -0.719 2.496"], "the reactants' complex": ["Si 1.663 2.962 0.717", "Ge 1.081 1.557 -1.128", "Si -1.153 0.749 -0.850", "Si 1.309 2.729 -3.201", "F -1.800 -1.531 3.098", "O -2.815 -2.426 1.155", "O 0.610 -0.814 2.657", "O 1.339 -1.954 0.624", "O -0.829 -3.084 -0.548", "H 3.077 3.410 0.629", "H 1.480 2.220 1.995", "H 0.783 4.159 0.741", "H 2.055 0.353 -1.145", "H -1.420 -0.391 -1.767", "H -2.115 1.839 -1.159", "H -1.379 0.302 0.547", "H 0.959 1.848 -4.346", "H 0.398 3.903 -3.211", "H 2.704 3.209 -3.382", "H -0.350 -1.064 2.839", "H -2.110 -2.668 0.494", "H -2.265 -1.922 2.212", "H -3.371 -1.756 0.722", "H 0.642 0.152 2.533", "H 0.935 -1.308 1.713", "H 1.732 -1.321 -0.002", "H 0.561 -2.358 0.155", "H -0.991 -2.750 -1.446", "H -0.732 -4.046 -0.647"], "saddle 1": ["Si -1.053 2.326 -2.119", "Ge -1.928 0.255 -1.281", "Si -2.130 -0.140 1.080", "Si -0.885 -2.150 -1.756", "F 0.862 -0.133 -2.474", "O 2.206 0.344 -0.451", "O 1.288 -0.139 3.228", "O 0.878 1.740 1.242", "O 2.328 -1.659 1.154", "H -0.895 2.215 -3.587", "H -2.071 3.360 -1.800", "H 0.227 2.657 -1.462", "H -3.166 -0.193 -2.082", "H -3.339 -0.967 1.304", "H -0.926 -0.872 1.535", "H -2.255 1.159 1.780", "H -0.794 -2.529 -3.180", "H -2.131 -2.657 -1.139", "H 0.290 -2.518 -0.947", "H -0.390 -0.489 -1.988", "H 1.252 2.607 1.459", "H 2.278 -0.515 0.105", "H 1.656 0.148 -1.300", "H 1.897 0.045 3.961", "H 0.476 -0.465 3.649", "H 1.673 0.983 0.151", "H 1.005 1.181 2.046", "H 1.941 -1.228 1.954", "H 1.707 -2.365 0.917"], "intermediate 1": ["Si -1.010 2.259 -2.272", "Ge -2.080 0.491 -1.045", "Si -2.835 0.600 1.233", "Si -0.391 -2.056 -1.003", "F 1.306 -0.202 -2.523", "O 2.331 0.776 -0.588", "O 0.999 -1.035 2.593", "O 0.233 1.154 1.073", "O 3.322 -1.173 1.035", "H -0.749 1.794 -3.651", "H -2.007 3.358 -2.273", "H 0.224 2.674 -1.575", "H -2.886 -0.483 -1.929", "H -2.544 1.939 1.784", "H -4.301 0.368 1.191", "H -2.170 -0.481 1.991", "H -0.530 -2.382 -2.429", "H -1.429 -2.680 -0.158", "H 0.960 -2.149 -0.430", "H -0.667 -0.521 -0.856", "H 0.217 1.962 1.607", "H 2.781 0.058 -0.071", "H 1.771 0.222 -1.701", "H 1.150 -0.897 3.542", "H 0.382 -1.783 2.544", "H 1.566 1.033 -0.006", "H 0.447 0.427 1.702", "H 2.529 -1.233 1.616", "H 3.380 -2.038 0.601"], "saddle 2": ["Si 2.708 -0.839 2.109", "Ge 0.578 0.254 2.256", "Si -0.242 2.149 1.042", "Si -1.185 -2.438 1.265", "F 0.493 -0.585 -0.045", "O 2.372 0.536 -1.639", "O 0.373 1.475 -3.203", "O -3.403 0.449 -1.365", "O -1.005 -0.307 -1.988", "H 3.475 -0.251 0.991", "H 3.410 -0.627 3.398", "H 2.449 -2.280 1.891", "H -0.075 0.105 3.659", "H -1.574 1.781 0.514", "H -0.363 3.278 1.997", "H 0.704 2.478 -0.044", "H -0.771 -1.196 2.032", "H -2.017 -3.166 2.253", "H 0.016 -3.215 0.912", "H -1.936 0.002 -1.718", "H 2.863 1.193 -1.124", "H -0.542 0.425 -2.542", "H 1.758 0.113 -0.993", "H 1.210 1.237 -2.722", "H 0.542 1.282 -4.139", "H -3.996 -0.313 -1.260", "H -3.426 0.903 -0.507", "H -0.423 -0.439 -1.143", "H -1.991 -2.006 0.110"], "the products' complex": ["Si -0.595 -1.541 -1.181", "Ge 0.415 0.481 -1.997", "Si -0.518 1.588 -3.910", "Si -2.849 1.626 0.517", "F 0.091 1.714 -0.648", "O 2.957 -0.614 0.838", "O 1.565 -2.572 2.198", "O -0.021 -0.462 3.039", "O 1.308 1.150 1.602", "H -2.064 -1.471 -1.360", "H -0.259 -1.716 0.249", "H -0.043 -2.665 -1.979", "H 1.957 0.436 -1.981", "H -0.182 0.796 -5.119", "H 0.065 2.949 -4.011", "H -1.989 1.673 -3.749", "H -4.238 1.571 1.041", "H -2.111 0.434 0.995", "H -2.891 1.630 -0.964", "H -2.194 2.859 1.015", "H 0.689 0.559 2.193", "H 2.884 -0.738 -0.123", "H 2.536 -1.411 1.244", "H 2.042 -3.091 2.866", "H 1.108 -3.227 1.646", "H -0.932 -0.580 2.722", "H 0.451 -1.297 2.801", "H 0.789 1.434 0.803", "H 2.030 0.484 1.253"]}, "run_times": ["search by a learned potential (OrbMol-v2) plus a model of solvation (29 atoms): 602 s on 32 vCPUs (AMD EPYC).", "convergence of saddles, with the descents to their ends, by B3LYP-D4 in C-PCM water, in PySCF, 3 runs (29 atoms): 1,030 to 1,954 s each on 8 vCPUs (AMD EPYC, Intel Xeon).", "relaxation of the lowest candidates by B3LYP-D4 in C-PCM water, in PySCF, 3 runs (29 atoms): 357 to 518 s each on 8 vCPUs (AMD EPYC).", "vibrations by B3LYP-D4 in C-PCM water, in PySCF, 6 runs (29 atoms): 473 to 1,021 s each on 32 vCPUs (AMD EPYC, Intel Xeon).", "def2-TZVPD single points in PySCF, in four functionals in SMD water, and in ωB97M-V also in C-PCM and a vacuum, 11 runs (2 to 29 atoms): 11 to 1,151 s each on 4 vCPUs (AMD EPYC, Intel Xeon).", "search by a learned potential (OrbMol-v2) plus a model of solvation, 3 runs (11 to 15 atoms): 16 to 392 s each on 16 vCPUs (AMD EPYC).", "relaxation of the lowest candidates by B3LYP-D4 in C-PCM water, in PySCF, 5 runs (2 to 15 atoms): 12 to 165 s each on 4 vCPUs (AMD EPYC, Intel Xeon).", "vibrations by B3LYP-D4 in C-PCM water, in PySCF (14 atoms): 105 s on 16 vCPUs (AMD EPYC).", "vibrations by B3LYP-D4 in C-PCM water, in PySCF, 4 runs (2 to 15 atoms): 7 to 311 s each on 4 vCPUs (AMD EPYC).", "search by a learned potential (OrbMol-v2) plus a model of solvation, 2 runs (2 to 5 atoms): 11 to 16 s each on 4 vCPUs (AMD EPYC)."]}